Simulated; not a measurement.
{"formula": "CsErZnSe3", "space_group": "Cmcm", "property": "relaxed structure and ground state", "method": {"name": "AM05", "program": "VASP 6.6.1", "in_general": "The crystal is relaxed with density functional theory in VASP, a plane-wave PAW code, using AM05, a GGA functional, with spin. DFT starts from a learned potential's guess (PET-MAD or PET-OMat) where that lies near the starting structure, and from the starting structure too where the guess goes far. A few collinear magnetic orders are tried wherever a moment survives, and the relaxation keeps the starting symmetry unless such an order lowers it. All this is at 0 K, for perfectly ordered crystals, without zero-point energy, spin–orbit coupling, a Hubbard U or long-range dispersion forces. VASP gives the energies, forces and stresses, and our own optimiser moves the atoms and the cell, with the stress corrected for the finite cutoff.", "caveats": ["Holding 4f in the core can leave false steps in formation energy against La and Lu, which keep it in the valence. We haven't measured them in AM05. A frozen 4f shell overstates the lanthanides' contraction. In our r²SCAN tests against measured cells, insulators' volumes were typically 2% too large with Pr or Nd and 1 to 2% too small with Dy to Tm, against 0.5% too large with Y, La or Lu.", "Our PAW files hold the 4f electrons of Er in the core, as those of a trivalent ion, so its 4f moments and levels are left out unless a method treats that shell by name."]}, "notes": ["Er is calculated as trivalent, with its 4f electrons held in the core, so their moment and levels are left out.", "Holding 4f in the core can leave false steps in formation energy against La and Lu, which keep it in the valence. We haven't measured them in AM05. A frozen 4f shell overstates the lanthanides' contraction. In our r²SCAN tests against measured cells, insulators' volumes were typically 2% too large with Pr or Nd and 1 to 2% too small with Dy to Tm, against 0.5% too large with Y, La or Lu."], "values": {"volume_Å3_per_atom": 29.61, "density_g_per_cm3": 5.63, "formation_energy_eV_per_atom": -1.397, "band_gap_eV": 2.15, "least_direct_gap_eV": 2.15, "magnetic_order_without_4f_moments": "none"}, "structure": {"cell": {"a": 4.096, "b": 16.1, "c": 10.776}, "sites": [["Cs", "4c", 0, 0.2549, 0.25], ["Er", "4a", 0, 0, 0], ["Zn", "4c", 0, 0.5353, 0.25], ["Se", "4c", 0, 0.9431, 0.25], ["Se", "8f", 0, 0.3855, 0.5589]], "relaxed_in": "AM05", "starting_structure": "a measured one from the Crystallography Open Database", "before_relaxation": {"space_group": "Cmcm", "cell": {"a": 4.117, "b": 15.816, "c": 10.857}, "sites": [["Cs", "4c", 0, 0.2589, 0.25], ["Er", "4a", 0, 0, 0], ["Zn", "4c", 0, 0.5405, 0.25], ["Se", "4c", 0, 0.9456, 0.25], ["Se", "8f", 0, 0.3819, 0.5566]]}}, "measured": ["Measured at 153 K: a = 4.117 Å, b = 15.816 Å and c = 10.857 Å (Mitchell et al., Inorganic Chemistry, 2002; COD 4317674). The relaxed volume is 0.5% larger. In the measured cell, the relaxed fractional coordinates put every atom within 0.09 Å of its measured place."], "notes_on_the_results": {"notes": ["Relaxed CsErZnSe₃: space group Cmcm, 12 atoms in the primitive cell, 29.61 Å³ per atom, 5.63 g/cm³", "Neighbours: Cs has 8 Se (2 at 3.66, 4 at 3.68 and 2 at 3.94 Å). Er has 6 Se (4 at 2.83 and 2 at 2.85 Å) [ErSe₆ octahedron]. Zn has 4 Se (2 at 2.42 and 2 at 2.53 Å) [ZnSe₄ tetrahedron, angles 108 to 116°]. Se1 has 2 Zn at 2.53 Å (108° apart), 2 Er at 2.85 Å and 2 Cs at 3.66 Å. Se2 has 1 Zn at 2.42 Å, 2 Er at 2.83 Å and 3 Cs (2 at 3.68 and 1 at 3.94 Å). The shortest Er–Zn distance is 3.43 Å.", "Formation energy: −1.397 eV per atom, from bcc Cs (space group Im-3m), hcp Er (space group P6_3/mmc), hcp Zn (space group P6_3/mmc) and trigonal Se (space group P3_121).", "Magnetism: no moments survive from a start with parallel spins. Er's 4f moment is left out, since its 4f electrons are held in the core.", "Band gap (AM05): 2.15 eV, direct, at Γ."]}, "run_times": {"this_calculation": ["The learned potential PET-OMat, first guess at the structure, which DFT may not use (12 atoms): 10 s on 4 vCPUs (AMD EPYC).", "VASP, AM05 single point, 2 runs (12 atoms): 61 s (81 k-points) and 84 s (20 k-points, spin-polarised, light settings) on 16 vCPUs (AMD EPYC).", "The learned potential PET-OMat, finite-difference Hessian to precondition DFT's relaxation (12 atoms): 15 s on 4 vCPUs (AMD EPYC).", "VASP, AM05 relaxation (12 atoms, 20 k-points, 3 steps): 2.1 min on 16 vCPUs (AMD EPYC).", "VASP, AM05 single point with band energies (12 atoms, 48 k-points, bands at 57 k-points): 2.8 min on 16 vCPUs (AMD EPYC).", "Together these used 2.0 vCPU-hours."]}}